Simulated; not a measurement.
{"series": "the step X–H + H on an anion → bare X + H₂, in a cell of charge +1 (X is the site's own atom), at the dangling bonds in a stack of SiO₂ on relaxed Si₀.₅Ge₀.₅(001)", "what_changes": "the site", "about": "These values are gathered from the members' own records, and the series may have further members that aren't given here. A pair of members is compared in the methods that have both. The methods disagree on it if two put it in opposite orders, each by more than any stated margin, and it's otherwise too close to tell if one is within that margin. Signs are counted likewise. A percentage is null where the mean size is within the margin. Agreement between methods doesn't show that they're right.", "quantities": [{"quantity": "the barrier from the start, in eV", "methods_and_checks": ["Plane-wave PAW DFT, with waves that fade out about a cutoff of 510 eV and end at 561, the one k-point (¼, ¼, ¼) and 0.01 eV of Gaussian smearing. A learned potential proposed each route, and r²SCAN and HSE06 each relaxed its ends and its elastic band, unless a member's note says otherwise. The other hybrids are single points on HSE06's path, and the other functionals on r²SCAN's. Each member has its own lowest route, so the partner atoms can differ, as well as what the series changes. A route has a start and an end. Each is this route's own local minimum, with the reactants or the products side by side, and their lowest form can lie well under it. A site alone was relaxed once from the clean stack's structure, with no search for lower forms. Against 10 measured activation energies of H₂'s reaction with dangling bonds and of the H's loss, with zero-point terms, HSE06 was 0.35 eV off on average (16% of their size). That missed our marks, but beat predicting no change between like cases. The others' mean misses were: HISS 0.36 eV (17%), r²SCAN 0.39 eV (18%). At the Si and Ge of a channel, its barriers counted from H₂ in the gas were on average 0.33 eV too low (21%), and its energies to free an H atom 0.48 eV too high (18%). Some of the measured barriers count from H₂ dissolved in the oxide, which could move that first error by 0.1 eV (6%) either way. Those are all in Si, SiGe, SiC or SiO₂, and no other material's, passivant's or step's energy was checked. For SiO₂ on relaxed Si₀.₅Ge₀.₅(001), the HSE06 barrier for electrons from Si₀.₅Ge₀.₅ into amorphous SiO₂, as a mean over its interfaces, is 0.82 eV (27%) under one laboratory's measurement. "], "members": [{"member": "a dangling bond on Ge, backed by two Si and one Ge, at H106, 0.9 Å into the Si₀.₅Ge₀.₅ from interface 1, relaxed Si₀.₅Ge₀.₅(001) under SiO₂", "note": "In r²SCAN another route's start, with the reactants placed otherwise, lies 0.26 eV under this one's, so the barrier from there is that much higher.", "HSE06": 0.66, "HISS": 0.79, "r²SCAN": 0.56}, {"member": "a dangling bond on Ge, backed by two Si and one Ge, at H107, 1.4 Å into the Si₀.₅Ge₀.₅ from interface 1, relaxed Si₀.₅Ge₀.₅(001) under SiO₂", "note": "In r²SCAN another route's start, with the reactants placed otherwise, lies 0.08 eV under this one's, so the barrier from there is that much higher.", "HSE06": 0.14, "HISS": 0.24, "r²SCAN": 0.06}, {"member": "a dangling bond on Ge, backed by two Si and one Ge, at H109, 0.5 Å into the Si₀.₅Ge₀.₅ from interface 2, relaxed Si₀.₅Ge₀.₅(001) under SiO₂", "HSE06": 0.64, "HISS": 0.76, "r²SCAN": 0.51}, {"member": "a dangling bond on Ge, backed by two Si and one Ge, at H112, 0.5 Å into the Si₀.₅Ge₀.₅ from interface 2, relaxed Si₀.₅Ge₀.₅(001) under SiO₂", "HSE06": 0.43, "HISS": 0.52, "r²SCAN": 0.35}], "agreement": {"margin": 0.05, "all methods": {"on_each_member's_sign": {"agree": 4, "disagree": 0}, "on_each_pair's_order": {"agree": 5, "disagree": 0, "too_close_to_tell": 1}}, "HISS against HSE06": {"on_each_member's_sign": {"agree": 4, "disagree": 0}, "on_each_pair's_order": {"agree": 5, "disagree": 0, "too_close_to_tell": 1}, "mean_difference": 0.11, "mean_absolute_difference_as_percent_of_the_mean_size": 23.5, "mean_absolute_difference_in_changes_between_members_as_percent_of_their_mean_size": 7.9}, "r²SCAN against HSE06": {"on_each_member's_sign": {"agree": 4, "disagree": 0}, "on_each_pair's_order": {"agree": 5, "disagree": 0, "too_close_to_tell": 1}, "mean_difference": -0.0975, "mean_absolute_difference_as_percent_of_the_mean_size": 20.9, "mean_absolute_difference_in_changes_between_members_as_percent_of_their_mean_size": 9.6}}}, {"quantity": "the reverse barrier, in eV", "methods_and_checks": ["Plane-wave PAW DFT, with waves that fade out about a cutoff of 510 eV and end at 561, the one k-point (¼, ¼, ¼) and 0.01 eV of Gaussian smearing. A learned potential proposed each route, and r²SCAN and HSE06 each relaxed its ends and its elastic band, unless a member's note says otherwise. The other hybrids are single points on HSE06's path, and the other functionals on r²SCAN's. Each member has its own lowest route, so the partner atoms can differ, as well as what the series changes. A route has a start and an end. Each is this route's own local minimum, with the reactants or the products side by side, and their lowest form can lie well under it. A site alone was relaxed once from the clean stack's structure, with no search for lower forms. Against 10 measured activation energies of H₂'s reaction with dangling bonds and of the H's loss, with zero-point terms, HSE06 was 0.35 eV off on average (16% of their size). That missed our marks, but beat predicting no change between like cases. The others' mean misses were: HISS 0.36 eV (17%), r²SCAN 0.39 eV (18%). At the Si and Ge of a channel, its barriers counted from H₂ in the gas were on average 0.33 eV too low (21%), and its energies to free an H atom 0.48 eV too high (18%). Some of the measured barriers count from H₂ dissolved in the oxide, which could move that first error by 0.1 eV (6%) either way. Those are all in Si, SiGe, SiC or SiO₂, and no other material's, passivant's or step's energy was checked. For SiO₂ on relaxed Si₀.₅Ge₀.₅(001), the HSE06 barrier for electrons from Si₀.₅Ge₀.₅ into amorphous SiO₂, as a mean over its interfaces, is 0.82 eV (27%) under one laboratory's measurement. "], "members": [{"member": "a dangling bond on Ge, backed by two Si and one Ge, at H106, 0.9 Å into the Si₀.₅Ge₀.₅ from interface 1, relaxed Si₀.₅Ge₀.₅(001) under SiO₂", "note": "In r²SCAN another route's start, with the reactants placed otherwise, lies 0.26 eV under this one's, so the barrier from there is that much higher.", "HSE06": 0.51, "HISS": 0.62, "r²SCAN": 0.52}, {"member": "a dangling bond on Ge, backed by two Si and one Ge, at H107, 1.4 Å into the Si₀.₅Ge₀.₅ from interface 1, relaxed Si₀.₅Ge₀.₅(001) under SiO₂", "note": "In r²SCAN another route's start, with the reactants placed otherwise, lies 0.08 eV under this one's, so the barrier from there is that much higher.", "HSE06": 0.39, "HISS": 0.42, "r²SCAN": 0.41}, {"member": "a dangling bond on Ge, backed by two Si and one Ge, at H109, 0.5 Å into the Si₀.₅Ge₀.₅ from interface 2, relaxed Si₀.₅Ge₀.₅(001) under SiO₂", "HSE06": 0.32, "HISS": 0.41, "r²SCAN": 0.27}, {"member": "a dangling bond on Ge, backed by two Si and one Ge, at H112, 0.5 Å into the Si₀.₅Ge₀.₅ from interface 2, relaxed Si₀.₅Ge₀.₅(001) under SiO₂", "HSE06": 0.2, "HISS": 0.19, "r²SCAN": 0.29}], "agreement": {"margin": 0.05, "all methods": {"on_each_member's_sign": {"agree": 4, "disagree": 0}, "on_each_pair's_order": {"agree": 4, "disagree": 0, "too_close_to_tell": 2}}, "HISS against HSE06": {"on_each_member's_sign": {"agree": 4, "disagree": 0}, "on_each_pair's_order": {"agree": 5, "disagree": 0, "too_close_to_tell": 1}, "mean_difference": 0.055, "mean_absolute_difference_as_percent_of_the_mean_size": 16.9, "mean_absolute_difference_in_changes_between_members_as_percent_of_their_mean_size": 42.0}, "r²SCAN against HSE06": {"on_each_member's_sign": {"agree": 4, "disagree": 0}, "on_each_pair's_order": {"agree": 5, "disagree": 0, "too_close_to_tell": 1}, "mean_difference": 0.0175, "mean_absolute_difference_as_percent_of_the_mean_size": 12.0, "mean_absolute_difference_in_changes_between_members_as_percent_of_their_mean_size": 43.0}}}, {"quantity": "the reaction energy, in eV", "methods_and_checks": ["Plane-wave PAW DFT, with waves that fade out about a cutoff of 510 eV and end at 561, the one k-point (¼, ¼, ¼) and 0.01 eV of Gaussian smearing. A learned potential proposed each route, and r²SCAN and HSE06 each relaxed its ends and its elastic band, unless a member's note says otherwise. The other hybrids are single points on HSE06's path, and the other functionals on r²SCAN's. Each member has its own lowest route, so the partner atoms can differ, as well as what the series changes. A route has a start and an end. Each is this route's own local minimum, with the reactants or the products side by side, and their lowest form can lie well under it. A site alone was relaxed once from the clean stack's structure, with no search for lower forms. Against 10 measured activation energies of H₂'s reaction with dangling bonds and of the H's loss, with zero-point terms, HSE06 was 0.35 eV off on average (16% of their size). That missed our marks, but beat predicting no change between like cases. The others' mean misses were: HISS 0.36 eV (17%), r²SCAN 0.39 eV (18%). At the Si and Ge of a channel, its barriers counted from H₂ in the gas were on average 0.33 eV too low (21%), and its energies to free an H atom 0.48 eV too high (18%). Some of the measured barriers count from H₂ dissolved in the oxide, which could move that first error by 0.1 eV (6%) either way. Those are all in Si, SiGe, SiC or SiO₂, and no other material's, passivant's or step's energy was checked. For SiO₂ on relaxed Si₀.₅Ge₀.₅(001), the HSE06 barrier for electrons from Si₀.₅Ge₀.₅ into amorphous SiO₂, as a mean over its interfaces, is 0.82 eV (27%) under one laboratory's measurement. "], "members": [{"member": "a dangling bond on Ge, backed by two Si and one Ge, at H106, 0.9 Å into the Si₀.₅Ge₀.₅ from interface 1, relaxed Si₀.₅Ge₀.₅(001) under SiO₂", "note": "In r²SCAN another route's start, with the reactants placed otherwise, lies 0.26 eV under this one's, so the barrier from there is that much higher.", "HSE06": 0.15, "HISS": 0.17, "r²SCAN": 0.04}, {"member": "a dangling bond on Ge, backed by two Si and one Ge, at H107, 1.4 Å into the Si₀.₅Ge₀.₅ from interface 1, relaxed Si₀.₅Ge₀.₅(001) under SiO₂", "note": "In r²SCAN another route's start, with the reactants placed otherwise, lies 0.08 eV under this one's, so the barrier from there is that much higher.", "HSE06": -0.25, "HISS": -0.19, "r²SCAN": -0.35}, {"member": "a dangling bond on Ge, backed by two Si and one Ge, at H109, 0.5 Å into the Si₀.₅Ge₀.₅ from interface 2, relaxed Si₀.₅Ge₀.₅(001) under SiO₂", "HSE06": 0.33, "HISS": 0.36, "r²SCAN": 0.24}, {"member": "a dangling bond on Ge, backed by two Si and one Ge, at H112, 0.5 Å into the Si₀.₅Ge₀.₅ from interface 2, relaxed Si₀.₅Ge₀.₅(001) under SiO₂", "HSE06": 0.23, "HISS": 0.33, "r²SCAN": 0.05}], "agreement": {"margin": 0.05, "all methods": {"on_each_member's_sign": {"agree": 2, "disagree": 0, "too_close_to_tell": 2}, "on_each_pair's_order": {"agree": 4, "disagree": 0, "too_close_to_tell": 2}}, "HISS against HSE06": {"on_each_member's_sign": {"agree": 4, "disagree": 0}, "on_each_pair's_order": {"agree": 5, "disagree": 0, "too_close_to_tell": 1}, "mean_difference": 0.0525, "mean_absolute_difference_as_percent_of_the_mean_size": 21.9, "mean_absolute_difference_in_changes_between_members_as_percent_of_their_mean_size": 14.8}, "r²SCAN against HSE06": {"on_each_member's_sign": {"agree": 2, "disagree": 0, "too_close_to_tell": 2}, "on_each_pair's_order": {"agree": 5, "disagree": 0, "too_close_to_tell": 1}, "mean_difference": -0.12, "mean_absolute_difference_as_percent_of_the_mean_size": 50.0, "mean_absolute_difference_in_changes_between_members_as_percent_of_their_mean_size": 15.4}}}]}